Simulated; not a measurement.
{"formula": "Zr4ZnAs", "space_group": "P4/mcc", "property": "relaxed structure and formation energy", "method": {"name": "r²SCAN", "program": "dft", "known_error": "On alloys and other crystals with few anions or none in our tests, it missed measured formation enthalpies by 0.05 eV per atom and volumes by 1.5% on average. Its competing phases and elements may have used any of our builds. Put on one zero, their energies agreed within 0.13 meV per atom in nine of ten, but about one magnetic run in fifty ended in another state."}, "notes": ["A learned potential took the relaxation's first steps, and DFT finished it. No distortion of lower symmetry was looked for, except any that an order of spins or orbitals brings, so the crystal may be unstable against one.", "The hull is built from a list of measured and predicted phases of these elements, in the same method. Most of those were relaxed by a learned potential and then loosely by DFT, which in a few left the potential's cell as it was.", "In our tests the cohesive energies of 22 transition metals missed by 0.4 eV per atom on average, and a compound carries its elements' errors in proportion.", "The states at the Fermi level are averaged over about 0.1 eV.", "Our list of phases has no other structure of this formula, so none was compared."], "structure": {"cell": {"a": 6.591, "c": 5.504}, "sites": [["Zr", "8m", 0.1556, 0.3473, 0], ["Zn", "2a", 0, 0, 0.25], ["As", "2c", 0.5, 0.5, 0.25]], "relaxed_in": "r²SCAN", "before_relaxation": {"source": "a calculated one from the Alexandria database", "space_group": "P4/mcc", "cell": {"a": 6.636, "c": 5.491}, "sites": [["Zr", "8m", 0.1558, 0.3472, 0], ["Zn", "2a", 0, 0, 0.25], ["As", "2c", 0.5, 0.5, 0.25]]}}, "values": {"formation_energy_eV_per_atom": -0.611, "energy_above_hull_meV_per_atom": 52, "cohesive_energy_eV_per_atom": 5.13, "band_gap_eV": 0.0, "states_at_fermi_level_per_eV_per_atom": 0.76, "unenhanced_sommerfeld_coefficient_mJ_per_K2_per_mol_of_atoms": 1.79, "density_g_per_cm3": 7.02, "volume_Å3_per_atom": 19.92, "magnetic_order": "none", "dimensions_of_bonding": 3, "is_polar": false, "nearest_neighbours_Å": {"As–As": 2.75, "Zn–Zn": 2.75, "Zr–As": 2.84}, "neighbours": {"Zr": "2 As at 2.84 Å, 2 Zn at 2.86 Å and 11 Zr (1 at 2.87 and 10 at 3.28 to 3.55 Å)", "Zn": "2 Zn at 2.75 Å and 8 Zr at 2.86 Å", "As": "2 As at 2.75 Å and 8 Zr at 2.84 Å"}, "lowest_mixture_of_other_formulas": [{"formula": "Zr3As", "space_group": "P4_2/n", "share_of_atoms": 0.667, "formation_energy_eV_per_atom": -0.834, "structure_is_from": "the Materials Project"}, {"formula": "ZrZn", "space_group": "Pm-3m", "share_of_atoms": 0.333, "formation_energy_eV_per_atom": -0.322, "structure_is_from": "the Materials Project"}], "energy_above_that_mixture_meV_per_atom": 52}, "notes_on_the_results": {"notes": ["The formation energy is relative to ω-Zr (lower in r²SCAN than its usual form), hcp Zn and black As (not its usual form).", "No lower state came from starting with parallel or opposed spins."]}, "run_times": {"relaxation_and_ground_state": ["The learned potential PET-MAD, first guess at the structure, which DFT may not use (12 atoms): 15 s on 4 vCPUs (Intel Xeon).", "r²SCAN single point, 11 runs (12 atoms): from 11 s (128 k-points, light settings) to 60 s (128 k-points, spin-polarised, light settings) on 4 vCPUs, summing to 5.5 min.", "r²SCAN relaxation (12 atoms, 160 k-points, 5 steps): 6 s on 16 vCPUs (AMD EPYC).", "r²SCAN single point with band energies (12 atoms, 180 k-points, bands at 106 k-points): 9 s on 16 vCPUs (AMD EPYC).", "Together these used 27 vCPU-minutes."]}}